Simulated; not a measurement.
{"formula": "Ba5InSi2", "space_group": "I4/mcm", "property": "Bader charges", "method": {"name": "r²SCAN, with Bader's analysis of the density", "program": "our DFT code", "known_error": "In our tests on over 100 crystals, our DFT code's and VASP's mean charges of an element differed by 0.01 e in the median, and by about 0.3 e at most, in perchlorates, where our DFT code's match a calculation with all the electrons."}, "notes": ["A Bader charge is not an oxidation state: in a salt it's usually smaller, and in an alloy it also counts how the atoms share the space.", "Our own script averages the atoms' charges, and gives any maximum of the density on a bond between two like atoms of a non-metal or metalloid to those atoms.", "Electrons between the atoms, as in an electride, count as an atom's unless the density has a maximum there."], "caution": "The crystal's structure or ground state is in some doubt; see the notes after the results.", "structure": {"cell": {"a": 8.652, "c": 17.428}, "sites": [["Ba", "4c", 0, 0, 0], ["Ba", "16l", 0.1774, 0.6774, 0.1348], ["In", "4a", 0, 0, 0.25], ["Si", "8h", 0.3994, 0.8994, 0]], "relaxed_in": "r²SCAN", "starting_structure": "a calculated one from the Alexandria database"}, "values": {"mean_charges_e": {"Ba": 1.05, "In": -2.01, "Si": -1.62}, "mean_basin_volumes_Å3": {"Ba": 35.5, "In": 67.7, "Si": 40.4}}, "ground_state": {"method": "r²SCAN", "program": "our DFT code", "energy_above_hull_meV_per_atom": 4, "magnetic_order": "ferromagnetic"}, "notes_on_the_results": {"notes": ["The remaining notes are on the crystal's structure and ground state.", "DFT often gives a metal weak moments that the real one lacks, so this one's may not be real."]}, "run_times": {"this_property": ["Our DFT code, r²SCAN single point with Bader charges (16 atoms, 128 k-points, spin-polarised): 74 s on 16 vCPUs (AMD EPYC)."]}}